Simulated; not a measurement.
{"formula": "Li2SrNiH8", "space_group": "P-3m1", "property": "electric field gradients and quadrupole couplings", "method": {"name": "r²SCAN", "program": "our DFT code", "known_error": "In our tests on 74 crystals, 83 quadrupole couplings of various elements lay typically 10% from the measured ones, and within 25% four times in five, though small ones can be far off."}, "notes": ["The gradients are for atoms at rest. Vzz is the tensor's principal value of largest size. A coupling is the size of eQVzz/h, for the isotope's tabulated quadrupole moment Q (Stone, IAEA, INDC(NDS)-0833, 2021). A site's number counts its element's sites in the structure's order.", "The gradient at Ni is less sure than the known error says. In our repeats of gradients over 0.3 × 10²¹ V/m² that passed our other checks, our DFT code's and VASP's sizes differed by over a quarter at 17 of 48 sites of Ni and 12 of 44 of Ir, against 4% of all others.", "Our tests had no ²H."], "structure": {"cell": {"a": 4.39, "c": 6.684}, "sites": [["Li", "2d", "1/3", "2/3", 0.3743], ["Sr", "1a", 0, 0, 0], ["Ni", "1b", 0, 0, 0.5], ["H", "2d", "1/3", "2/3", 0.0982], ["H", "6i", 0.1579, 0.8421, 0.6299]], "relaxed_in": "r²SCAN", "starting_structure": "a calculated one from the Alexandria database"}, "values": {"sites": {"Li": {"Vzz_1e21_V_per_m2": -0.131, "asymmetry": 0.0, "Vzz_axis": "along c (towards a neighbouring H)", "isotope": "7Li", "quadrupole_coupling_size_MHz": 0.127, "highest_NQR_line_MHz": 0.063}, "Sr": {"Vzz_1e21_V_per_m2": 3.09, "asymmetry": 0.0, "isotope": "87Sr", "quadrupole_coupling_size_MHz": 22.8, "highest_NQR_line_MHz": 3.8}, "Ni": {"Vzz_1e21_V_per_m2": 0.53, "asymmetry": 0.0, "isotope": "61Ni", "quadrupole_coupling_size_MHz": 2.06, "highest_NQR_line_MHz": 1.03}, "H1": {"Vzz_1e21_V_per_m2": 0.096, "asymmetry": 0.0, "isotope": "2H", "quadrupole_coupling_size_MHz": 0.0066, "highest_NQR_line_MHz": 0.005}, "H2": {"Vzz_1e21_V_per_m2": 1.13, "asymmetry": 0.03, "isotope": "2H", "quadrupole_coupling_size_MHz": 0.078, "highest_NQR_line_MHz": 0.059}}}, "ground_state": {"method": "r²SCAN", "program": "our DFT code", "energy_above_hull_meV_per_atom": 14, "magnetic_order": "none"}, "notes_on_the_results": {"notes": ["The remaining notes are on the crystal's structure and ground state.", "At its size, the gap in r²SCAN is typically 20 to 40% too narrow, by our tests, and can be under half the real one."]}, "run_times": {"this_property": ["Our DFT code, r²SCAN single point with electric field gradients (12 atoms, 450 k-points): 8 s on 4 vCPUs (Intel Xeon)."]}}